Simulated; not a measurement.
{"series": "Metals through monolayer h-BN with a Stone–Wales defect", "what_changes": "the metal", "about": "These values are gathered from the members' own records, and the series may have further members that aren't given here. A pair of members is compared in the methods that have both. The methods disagree on it if two put it in opposite orders, each by more than any stated margin, and it's otherwise too close to tell if one is within that margin. Signs are counted likewise. A percentage is null where the mean size is within the margin. Agreement between methods doesn't show that they're right.", "quantities": [{"quantity": "the barrier for one neutral atom to pass through, from where it lands on the upper face (0 where it falls into the opening; a low one can hide a deep trap, as it leaves out the energy to get away), in eV"}, {"quantity": "the atom's binding energy in the deepest minimum that was found at the opening with the sheet's atoms in their places, from the free atom (positive where it binds), in eV", "methods_and_checks": ["Plane-wave PAW DFT in our DFT code, on a neutral, free-standing sheet. r²SCAN+rVV10 (in TaS₂ and NbS₂, rev-vdW-DF2) relaxed the minima and paths, which the learned potential PET-MAD-S 1.6 proposed, and the other functionals are single points at its structures. The barriers are unchecked, as we found no measured one for a metal's passage through a known opening. Against related measurements, mostly on supported sheets or bulk crystals, r²SCAN+rVV10 missed two of our marks. Taking a top under the free atom's energy plus 0.3 eV as passable, it gave 4 of 5 reported outcomes (3 of them inferred with DFT's help), but not the only one that was blocked, Au at bilayer silica. For K on graphene it gave a binding 46% (0.46 eV) stronger, and a height just over 7% lower, than those on graphite, against marks of 25% and 7%. It met our marks on 6 bond lengths in graphene's holes (1.2% off on average; 4 are EXAFS fits of N-doped carbon powders) and on adatoms' sites and magnetism (5 of 6 right, but not Co's site). The search can miss a lower path or minimum. A second one, with other random starts and twice the effort, moved 5 of 58 random cases' barriers by over 0.1 eV: one down by 0.4 eV (53%), and four up by 8 to 14%. Another learned potential led DFT to a barrier over 0.1 eV lower in 2 of 27 (by 4 to 5%), and to such a deeper minimum in 1 of 28 (by 7% of its binding). Cells about twice as large moved 10 barriers by 0.05 eV on average (1.5% of their mean, but 45% of the smallest), and their binding energies by up to 7%, though the cases that depend most on the k-mesh weren't among them. In 4 cases VASP, on the same structures, differed by up to 0.02 eV in the barrier (at most 8%) and up to 0.13 eV in the binding energy (29% of that one)."], "agreement": {"margin": 0.1, "all methods": {"on_each_pair's_order": {"agree": 1, "disagree": 0}}, "HSE06+rVV10 against r²SCAN+rVV10": {"on_each_pair's_order": {"agree": 1, "disagree": 0}, "mean_difference": -0.5, "mean_absolute_difference_as_percent_of_the_mean_size": 12.9}, "rev-vdW-DF2 against r²SCAN+rVV10": {"on_each_pair's_order": {"agree": 1, "disagree": 0}, "mean_difference": -0.16, "mean_absolute_difference_as_percent_of_the_mean_size": 6.9}, "RPBE against r²SCAN+rVV10": {"on_each_pair's_order": {"agree": 1, "disagree": 0}, "mean_difference": -0.865, "mean_absolute_difference_as_percent_of_the_mean_size": 22.3}}}]}